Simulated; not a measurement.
{"formula": "Ti4Co3Rh", "space_group": "R-3m", "property": "orbital make-up of the electronic states", "method": {"name": "r²SCAN, with Löwdin's projections of the states", "program": "our DFT code", "known_error": "In our tests on 61 crystals, our DFT code and VASP agreed within 0.05 eV on a centre and 1 point on a share nine times in ten, but another choice of orbitals often changes a share by 10 to 60% of itself, and typically moves a centre by 0.1 eV, or by 0.3 for an early metal's d and 0.7 for a metal's p."}, "notes": ["Our DFT code projects the states on free atoms' orbitals, made orthogonal by Löwdin's method, and our own script averages over energy, so counts and shares are approximate.", "A shell's centre is the mean energy of the middle 80% of its filled states, over all its element's atoms, and its marks are the means around their 10% and 90% points. Its count includes its share of the bonds, so a formally empty shell has one too.", "Energies are from the Fermi level, and states are counted down to −12 eV, or −17 for Ti 3d. A shell may have gaps between its marks, so its centre is a mean and needn't be a level. Weight in a distant band can pull a mark far out, and the centre too.", "Densities of states are of both spins, and are converged to about 5%, except beside narrow peaks and in dips. Those at the Fermi level are averaged over about 0.1 eV, so beside a steep edge they take in its tail.", "The rest of the states lies in shells that aren't named, such as most elements' outer s, or in no orbital, as between the atoms. Most metals' empty p shells aren't projected on, so their neighbours' counts and shares take in part of that weight.", "The remaining notes are on the crystal's structure and ground state.", "r²SCAN puts the magnetic metals Cr, Fe and Co too low in energy beside many of their compounds, so one that has been made can seem unstable, most of all where that element is among its competing phases.", "r²SCAN can give a metal moments that are too large, or that the real one lacks, and can choose the wrong order."], "structure": {"cell": {"a": 4.266, "c": 20.938}, "sites": [["Ti", "6c", 0, 0, 0.1226], ["Ti", "6c", 0, 0, 0.3725], ["Co", "3a", 0, 0, 0], ["Co", "6c", 0, 0, 0.2502], ["Rh", "3b", 0, 0, 0.5]], "relaxed_in": "r²SCAN", "starting_structure": "a calculated one from the Alexandria database"}, "values": {"filled_shells": {"Ti 3d": {"electrons_per_atom": 2.9, "centre_eV": -2.4, "lower_mark_eV": -4.5, "upper_mark_eV": -0.4}, "Co 3d": {"electrons_per_atom": 7.8, "centre_eV": -2.66, "lower_mark_eV": -4.2, "upper_mark_eV": -1.5}, "Rh 4d": {"electrons_per_atom": 8.3, "centre_eV": -3.79, "lower_mark_eV": -4.8, "upper_mark_eV": -2.2}}, "states_at_the_fermi_level_per_eV_per_atom": 0.69, "mean_states_per_eV_per_atom_in_ranges_from_the_fermi_level": {"−1.5 to 0 eV": 0.61, "−0.3 to 0 eV": 0.58, "0 to 0.3 eV": 0.75, "0 to 1.5 eV": 1.43}, "shares_at_the_fermi_level_percent": {"Ti 3d": 69, "Co 3d": 13, "Rh 4d": 3, "the rest": 15}, "states_at_the_fermi_level_per_eV_per_atom_of_its_element": {"Ti 3d": 0.94, "Co 3d": 0.25, "Rh 4d": 0.18}}, "ground_state": {"method": "r²SCAN", "program": "our DFT code", "energy_above_hull_meV_per_atom": 3, "magnetic_order": "ferromagnetic"}, "notes_on_the_results": {"notes": ["Within 1.5 eV of the Fermi level the density of states, per eV and atom and averaged over about 0.1 eV, is highest (2.39) at +1.25 eV. Within 1.5 eV of the Fermi level it is lowest (0.44) at −0.75 eV."]}, "run_times": {"this_property": ["Our DFT code, r²SCAN single point with density of states (8 atoms, 10×10×10 k-mesh, 18×18×18 k-mesh for the density of states, spin-polarised): 68 s on 16 vCPUs (AMD EPYC)."]}}